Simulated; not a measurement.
{"formula": "Fe2HfGe", "space_group": "Fm-3m", "property": "phonon spectrum", "method": {"name": "harmonic phonons by finite displacements in r²SCAN", "program": "The DFT code for the forces and phonopy 4.13 for the interpolation, with our own scripts for the force constants and sums", "known_error": "In our tests of r²SCAN on magnetic insulators, mostly with a U, the highest optical frequency at Γ, without any longitudinal shift, was typically 1% from the measured one and at worst 35% (17 crystals), and the entropy, which lacks the spins' part, up to 22% too low (4)."}, "notes": ["The force constants are from frozen waves at 6 distinct wavevectors, on a superlattice that is at least 11 Å across.", "The sums over the modes are given whether or not the crystal survives to each temperature, and leave out anharmonicity, thermal expansion and the spins' part.", "An instability between the calculated wavevectors could be missed, as could a weak one to a uniform strain.", "The Debye temperature is that of a Debye spectrum with the same mean frequency, and can lie far from the usual one, which rests on the sound waves.", "The dispersion's lines are in the reciprocal axes of the conventional cell, and run from Γ up to the wave that doubles the primitive cell. A point with * is interpolated, which is least sure for the lowest branches, and can make a real mode imaginary. Without the LO–TO splitting, its longitudinal modes may be too low at ζ = 0, and any interpolated point is less sure.", "The values leave out spin–orbit coupling.", "The remaining notes are on the crystal's structure and ground state.", "r²SCAN puts the magnetic metals Cr, Fe and Co too low in energy beside many of their compounds, so one that has been made can seem unstable, most of all where that element is among its competing phases.", "In an intermetallic compound, boride, carbide or silicide of a transition metal, the gap in r²SCAN can be too wide as well as too narrow.", "r²SCAN can choose the wrong magnetic order, or give one to a crystal that really has none."], "caution": "Some of these results are doubtful; see the notes after them.", "structure": {"cell": {"a": 5.938}, "sites": [["Fe", "8c", 0.25, 0.25, 0.25], ["Hf", "4a", 0, 0, 0], ["Ge", "4b", 0.5, 0.5, 0.5]], "relaxed_in": "r²SCAN", "starting_structure": "a calculated one from the Alexandria database"}, "values": {"has_imaginary_modes": false, "highest_frequency_cm-1": 317, "optical_frequencies_at_gamma_cm-1": [197, 197, 197, 234, 234, 234, 280, 280, 280], "frequencies_at_zone_boundary_cm-1": {"L": [119, 119, 175, 175, 175, 205, 249, 249, 252, 252, 253, 284], "X": [127, 127, 129, 188, 188, 217, 217, 253, 256, 268, 268, 280]}, "dispersion_cm-1": {"(ζ, 0, 0)": {"ζ = 0": [0, 0, 0, 197, 197, 197, 234, 234, 234, 280, 280, 280], "ζ = 1/4*": [45, 45, 82, 192, 196, 196, 233, 233, 266, 277, 277, 278], "ζ = 1/2": [85, 85, 137, 185, 192, 192, 228, 228, 270, 271, 271, 311], "ζ = 3/4*": [116, 116, 137, 189, 189, 215, 221, 221, 259, 268, 268, 311], "ζ = 1": [127, 127, 129, 188, 188, 217, 217, 253, 256, 268, 268, 280]}, "(ζ, ζ, 0)": {"ζ = 0": [0, 0, 0, 197, 197, 197, 234, 234, 234, 280, 280, 280], "ζ = 1/4*": [63, 71, 103, 189, 193, 197, 231, 248, 267, 272, 275, 276], "ζ = 1/2": [111, 112, 148, 181, 200, 208, 230, 251, 252, 262, 263, 282], "ζ = 3/4*": [127, 129, 134, 181, 204, 224, 228, 242, 250, 259, 264, 279], "ζ = 1": [127, 127, 129, 188, 188, 217, 217, 253, 256, 268, 268, 280]}, "(ζ, ζ, ζ)": {"ζ = 0": [0, 0, 0, 197, 197, 197, 234, 234, 234, 280, 280, 280], "ζ = 1/8*": [45, 45, 64, 195, 195, 195, 238, 238, 248, 277, 277, 279], "ζ = 1/4*": [80, 80, 121, 191, 191, 193, 244, 244, 264, 269, 269, 279], "ζ = 3/8*": [106, 106, 162, 182, 182, 198, 246, 246, 258, 260, 260, 284], "ζ = 1/2": [119, 119, 175, 175, 175, 205, 249, 249, 252, 252, 253, 284]}}, "density_of_states": {"bin_width_cm-1": 20, "percent_of_modes": [0, 0, 0, 1, 2, 6, 11, 4, 2, 14, 8, 12, 16, 16, 6, 1]}, "mean_frequency_cm-1": 208, "mean_frequency_by_element_cm-1": {"Fe": 243, "Hf": 154, "Ge": 191}, "debye_temperature_of_the_mean_frequency_K": 398, "widest_gap_cm-1": 0, "zero_point_energy_meV_per_atom": 38.6, "vibrational_free_energy_meV_per_atom": {"50 K": 38, "100 K": 36, "200 K": 23, "298 K": 0, "600 K": -115, "1000 K": -325}, "vibrational_entropy_J_per_K_mol_atoms": {"50 K": 1.3, "100 K": 6.8, "200 K": 18.6, "298 K": 27.3, "600 K": 43.9, "1000 K": 56.5}, "isochoric_heat_capacity_J_per_K_mol_atoms": {"50 K": 3.7, "100 K": 12.7, "200 K": 20.6, "298 K": 22.8, "600 K": 24.4, "1000 K": 24.7}, "isochoric_specific_heat_at_298_K_J_per_g_K": 0.252, "mean_on_site_force_constant_N_per_m": {"Fe": 200, "Hf": 282, "Ge": 163}, "rms_displacement_along_one_axis_at_298_K_Å": {"Fe": 0.057, "Hf": 0.051, "Ge": 0.06}, "rms_displacement_along_one_axis_at_0_K_Å": {"Fe": 0.037, "Hf": 0.026, "Ge": 0.036}}, "ground_state": {"method": "r²SCAN", "program": "dft", "energy_above_hull_meV_per_atom": 275, "magnetic_order": "antiferromagnetic"}, "notes_on_the_results": {"notes": ["No Born charges could be had, so the LO–TO splitting is left out near Γ, and the top of each band of modes may be too low. So may the highest frequency, and any gap between the bands may be too wide or not be real.", "The zone's boundary is listed only where a wave doubles the cell. The softest mode there has 79% of its kinetic energy on Hf and 21% on Fe, and moves the atoms mostly across the wavevector. Hf moves furthest.", "The spectrum has no gap wider than 6 cm⁻¹.", "The forces are those of its calculated antiferromagnetic order at 0 K."]}, "run_times": {"this_property": ["r²SCAN single point (4 atoms, 1,024 k-points, spin-polarised): 28 s on 4 vCPUs (Intel Xeon).", "r²SCAN single point, 11 runs (spin-polarised): from 38 s (4 atoms, 1,024 k-points) to 4.0 min (16 atoms, 256 k-points) on 16 vCPUs, summing to 21 min.", "PBEsol+U single point, 10 runs (4 atoms, spin-polarised): from 7 s to 17 s (both of those: 5×5×5 k-mesh, light settings) on 4 vCPUs (Intel Xeon), summing to 1.8 min.", "PBEsol+U search for the lowest filling of the orbitals, 2 runs (4 atoms, 4×4×4 k-mesh, spin-polarised, light settings): 5 to 10 s each on 4 vCPUs (Intel Xeon).", "PBEsol+U relaxation, 2 runs (4 atoms, spin-polarised, 5 steps): 28 s (9×9×9 k-mesh) and 66 s (16×16×16 k-mesh) on 4 vCPUs (Intel Xeon).", "PBEsol+U single point with band energies, 3 runs (4 atoms, 16×16×16 k-mesh, spin-polarised): from 29 s (bands at 26 k-points) to 69 s (bands at 413 k-points) on 4 vCPUs (Intel Xeon), summing to 2.3 min.", "phonopy, phonon spectrum and thermal properties from given force constants (4 atoms): 2 s on 4 vCPUs (AMD EPYC).", "phonopy, phonon density of states from given force constants (4 atoms): 2 s on 4 vCPUs (AMD EPYC).", "phonopy, phonon dispersion from given force constants (4 atoms): 3 s on 4 vCPUs (AMD EPYC).", "Together these used 5.9 vCPU-hours."]}}